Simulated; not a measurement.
{"conductor": "WSi2 (C11b)", "space_group": "I4/mmm (139)", "shape": "a free-standing (110) film", "atoms_in_the_bare_cut's_repeat": "W3Si6", "cover_on_the_upper_face": "H", "nominal_thickness_nm_at_r²SCAN's_lattice": 0.68, "series": ["The (110) films of WSi2 (C11b), with H on the upper face", "Covers on the 0.68 nm (110) film of WSi2 (C11b)"], "about": "The ballistic conductance counts the channels that are open along the current, with the atoms at rest. It's the most that this perfect periodic structure could pass, with ideal contacts, and isn't a resistivity: a real line conducts far less once it's longer than a mean free path, and roughness can scatter its surface's states most.", "method": "Plane-wave PAW DFT in VASP, in r²SCAN, PBEsol, RPBE and PBEsol+SOC, at 450 eV, with the datasets H, Si and W_sv, about 13 Å of vacuum and no dipole correction. The structure is r²SCAN's, and in PBEsol and RPBE it's scaled evenly to that method's own bulk volume, without being relaxed again. PBEsol+SOC adds spin–orbit coupling to PBEsol's converged potential, without further self-consistency. The self-consistent run, which gives the work function, has a Gaussian smearing of 0.06 eV, and k-points that span 60 Å or more. In its fixed potential we took the bands and their slopes at 208 k-points in r²SCAN. Our own script then continued each level linearly across its cell of that mesh, found the chemical potential at 300 K, and averaged the number of open channels over the electrons' energies. The bulk's values are calculated likewise, along the same direction. The nominal thickness is that of a layer that holds the conductor's atoms at the bulk's mean volume for an atom. The adsorption energy is over the bare film and half of a molecule of H2, at 0 K and with no zero-point energy, so a negative one binds. 1 fΩ m² is 10⁻¹⁵ Ω m², and one quantum is 77.5 µS.", "structure_found_by": "It's a flat cut through the crystal. It keeps r²SCAN's bulk lattice along its plane, in the shortest repeat. PBEsol relaxed all its atoms, both as cut and from a shaken start with no symmetry. The shaken one ended no lower, to within 5 meV, so r²SCAN then relaxed the other. Longer repeats and other packings weren't searched, so it needn't be the lowest form, and a real film might reconstruct or break up. One H atom in each repeat was then set on the upper face at 6 places in turn, and the whole film was shaken and relaxed in PBEsol. Those ended up to 0.74 eV apart, and r²SCAN relaxed the lowest, in any symmetry that it nearly had and that cost it no energy. Other coverages, other orders and starts beneath the face weren't tried. The cover has one atom in each repeat of the bare film, or 5.6 per nm². It's perfectly ordered, so it changes the bands but scatters nothing. Its atoms lie 4.5 Å apart, in rows that are 3.9 Å apart and run at 0° to [1-1-1] and 60° to [1-10]. r²SCAN's relaxation has 0.1 eV of smearing, and k-points that span 40 Å or more. With those it also tried a start with parallel moments and one with mixed signs. No moment of 0.1 μB stayed that lowers the cell by 3 meV, so the final runs start with no spin.", "tests": "Our sums gave free electrons' exact conductance within 1% in one, two and three dimensions, but they can miscount at a node or a small gap, usually upwards, unless the mesh there is very fine. Several metals' bulk conductances are within about 1% of those that a second code, our DFT code, gave by another method, and CoSi's and CuAl2's within 3%. A finer mesh moved most tested bulks' by at most about 1%. In seven films, of Cu, Ru, Mo, NiAl, MoP, CoSi and NbAs, a cutoff of 600 eV, 5 Å more vacuum, denser k-points or a finer mesh for the bands moved r²SCAN's conductance by at most 1.1%, its excess energy by 0.4% and its work function by 0.03 eV (0.7%). ", "lab_check": "The conductance hasn't been checked against measurements. The work functions missed our check, on 24 clean faces of ten elements, in films of 1.5 nm or more, against Derry, Kern and Worth's recommended values (as arXiv:1902.07811 quotes them). On average r²SCAN's were 0.28 eV (5.9%) off, PBEsol's 0.20 eV (4.2%) and RPBE's 0.41 eV (8.7%), mostly too low, where our mark was 5%. Their changes between faces were 38 to 43% off, against a mark of 35%, though about 89% had the right sign.", "results": {"r²SCAN": {"ballistic_conductance_along": {"[1-1-1]": {"in_quanta_of_2e2_over_h_per_nm_of_width": 5.67, "per_area_of_the_cross_section_per_fOhm_m2": 0.644, "the_bulk's_per_fOhm_m2": 0.152, "over_the_bulk's": 4.23, "over_the_bare_film's": 0.799, "quanta_with_the_chemical_potential_shifted_by_eV": {"-0.2": 6.61, "-0.1": 6.59, "+0.1": 4.0, "+0.2": 3.66}, "conductivity_over_the_bulk's_if_all_states_had_one_lifetime": 1.91}, "[1-10]": {"in_quanta_of_2e2_over_h_per_nm_of_width": 3.65, "per_area_of_the_cross_section_per_fOhm_m2": 0.415, "the_bulk's_per_fOhm_m2": 0.131, "over_the_bulk's": 3.16, "over_the_bare_film's": 0.521, "quanta_with_the_chemical_potential_shifted_by_eV": {"-0.2": 5.81, "-0.1": 5.07, "+0.1": 2.91, "+0.2": 3.42}, "conductivity_over_the_bulk's_if_all_states_had_one_lifetime": 1.1}}, "density_of_states_at_the_chemical_potential_per_eV_and_atom_of_the_conductor": 0.628, "the_bulk's_density_of_states": 0.0638, "mean_of_the_two_faces'_work_functions_eV": 4.76, "adsorption_energy_eV_per_atom": -0.31}, "PBEsol": {"lengths_scaled_by": 0.9988, "ballistic_conductance_along": {"[1-1-1]": {"in_quanta_of_2e2_over_h_per_nm_of_width": 5.92, "per_area_of_the_cross_section_per_fOhm_m2": 0.674, "the_bulk's_per_fOhm_m2": 0.168, "over_the_bulk's": 4.02, "over_the_bare_film's": 0.802, "quanta_with_the_chemical_potential_shifted_by_eV": {"-0.2": 6.94, "-0.1": 6.95, "+0.1": 4.53, "+0.2": 4.45}, "conductivity_over_the_bulk's_if_all_states_had_one_lifetime": 1.83}, "[1-10]": {"in_quanta_of_2e2_over_h_per_nm_of_width": 3.93, "per_area_of_the_cross_section_per_fOhm_m2": 0.447, "the_bulk's_per_fOhm_m2": 0.138, "over_the_bulk's": 3.25, "over_the_bare_film's": 0.536, "quanta_with_the_chemical_potential_shifted_by_eV": {"-0.2": 5.97, "-0.1": 5.25, "+0.1": 3.9, "+0.2": 4.16}, "conductivity_over_the_bulk's_if_all_states_had_one_lifetime": 1.17}}, "density_of_states_at_the_chemical_potential_per_eV_and_atom_of_the_conductor": 0.692, "the_bulk's_density_of_states": 0.073, "mean_of_the_two_faces'_work_functions_eV": 4.82, "adsorption_energy_eV_per_atom": -0.41}, "RPBE": {"lengths_scaled_by": 1.0097, "ballistic_conductance_along": {"[1-1-1]": {"in_quanta_of_2e2_over_h_per_nm_of_width": 5.8, "per_area_of_the_cross_section_per_fOhm_m2": 0.653, "the_bulk's_per_fOhm_m2": 0.159, "over_the_bulk's": 4.1, "over_the_bare_film's": 0.793, "quanta_with_the_chemical_potential_shifted_by_eV": {"-0.2": 6.68, "-0.1": 6.76, "+0.1": 4.34, "+0.2": 4.11}, "conductivity_over_the_bulk's_if_all_states_had_one_lifetime": 1.81}, "[1-10]": {"in_quanta_of_2e2_over_h_per_nm_of_width": 3.81, "per_area_of_the_cross_section_per_fOhm_m2": 0.429, "the_bulk's_per_fOhm_m2": 0.133, "over_the_bulk's": 3.23, "over_the_bare_film's": 0.521, "quanta_with_the_chemical_potential_shifted_by_eV": {"-0.2": 5.75, "-0.1": 5.23, "+0.1": 3.47, "+0.2": 3.69}, "conductivity_over_the_bulk's_if_all_states_had_one_lifetime": 1.11}}, "density_of_states_at_the_chemical_potential_per_eV_and_atom_of_the_conductor": 0.736, "the_bulk's_density_of_states": 0.0739, "mean_of_the_two_faces'_work_functions_eV": 4.67, "adsorption_energy_eV_per_atom": -0.18}, "PBEsol+SOC": {"lengths_scaled_by": 0.9988, "ballistic_conductance_along": {"[1-1-1]": {"in_quanta_of_2e2_over_h_per_nm_of_width": 5.64, "per_area_of_the_cross_section_per_fOhm_m2": 0.641, "the_bulk's_per_fOhm_m2": 0.164, "over_the_bulk's": 3.92, "over_the_bare_film's": 0.83, "quanta_with_the_chemical_potential_shifted_by_eV": {"-0.2": 6.24, "-0.1": 6.49, "+0.1": 4.05, "+0.2": 3.65}, "conductivity_over_the_bulk's_if_all_states_had_one_lifetime": 1.7}, "[1-10]": {"in_quanta_of_2e2_over_h_per_nm_of_width": 3.92, "per_area_of_the_cross_section_per_fOhm_m2": 0.447, "the_bulk's_per_fOhm_m2": 0.132, "over_the_bulk's": 3.38, "over_the_bare_film's": 0.601, "quanta_with_the_chemical_potential_shifted_by_eV": {"-0.2": 5.34, "-0.1": 5.13, "+0.1": 3.34, "+0.2": 3.65}, "conductivity_over_the_bulk's_if_all_states_had_one_lifetime": 1.2}}, "density_of_states_at_the_chemical_potential_per_eV_and_atom_of_the_conductor": 0.728, "the_bulk's_density_of_states": 0.073}}, "agreement_on_the_conductance_per_area": {"[1-1-1]": {"range_across_methods_as_percent_of_their_mean": 5, "it_is": "above the bulk's in every method"}, "[1-10]": {"range_across_methods_as_percent_of_their_mean": 8, "it_is": "above the bulk's in every method"}}, "inside_the_film": {"about": "In r²SCAN. The shares of the conductance along [1-1-1] weigh each state by its projections on the atoms' spheres, which favour d orbitals.", "layers": 3, "spacings_of_the_top_layers_in_the_bulk_and_here_A": [[2.273, 2.282], [2.273, 2.254]], "the_cover": {"atoms_per_nm2": 5.6, "height_over_the_conductor's_highest_atom_A": 1.62, "bonds_within_1.25_times_its_shortest_A": {"W": [1.75]}, "percent_of_the_conductance": 0.5}, "percent_of_the_conductance_by_layer_from_the_top": [["WSi2", 36.3], ["WSi2", 21.6], ["WSi2", 41.6]]}, "structure_in_r²SCAN": {"repeat_A": [[4.5148, 0.0, 0.0], [2.227, 3.9273, 0.0]], "currents'_directions": {"[1-1-1]": [1.0, 0.0, 0.0], "[1-10]": [0.503, -0.864, 0.0]}, "atoms_A": [["Si", 4.464, 2.523, 7.351], ["Si", 2.273, 1.246, 7.351], ["W", -0.004, -0.077, 7.468], ["Si", 1.122, 0.564, 9.646], ["Si", 5.625, 3.187, 9.646], ["W", 3.369, 1.883, 9.64], ["Si", 4.509, 2.451, 11.958], ["Si", 2.313, 1.171, 11.958], ["W", 0.022, -0.122, 11.865], ["H", 2.436, 3.485, 13.575]]}, "run_times": ["r²SCAN relaxation of a bulk crystal, in VASP, 2 runs (3 atoms): 59 to 133 s each on 16 vCPUs (AMD EPYC, Intel Xeon).", "r²SCAN bands of a bulk crystal, in VASP (3 atoms): 1,541 s on 32 vCPUs (Intel Xeon).", "PBEsol relaxation of a bulk crystal, in VASP, 2 runs (3 atoms): 16 to 63 s each on 16 vCPUs (AMD EPYC, Intel Xeon).", "PBEsol bands of a bulk crystal, in VASP (3 atoms): 377 s on 32 vCPUs (Intel Xeon).", "RPBE relaxation of a bulk crystal, in VASP, 2 runs (3 atoms): 25 to 100 s each on 16 vCPUs (AMD EPYC, Intel Xeon).", "RPBE bands of a bulk crystal, in VASP (3 atoms): 729 s on 32 vCPUs (AMD EPYC).", "PBEsol bands with spin–orbit coupling of a bulk crystal, in VASP (3 atoms): 2,118 s on 32 vCPUs (Intel Xeon).", "PBEsol relaxation of a film, in VASP, 9 runs (9 to 10 atoms): 107 to 1,677 s each on 16 vCPUs (AMD EPYC, Intel Xeon).", "r²SCAN relaxation of a film, in VASP, 2 runs (9 to 10 atoms): 307 to 716 s each on 16 vCPUs (AMD EPYC, Intel Xeon).", "r²SCAN single point of a film, in VASP, 5 runs (9 to 10 atoms): 175 to 472 s each on 16 vCPUs (AMD EPYC, Intel Xeon).", "r²SCAN bands of a film, in VASP, 2 runs (9 to 10 atoms): 1,323 to 1,945 s each on 16 vCPUs (AMD EPYC).", "r²SCAN single point of a bulk crystal, in VASP (3 atoms): 194 s on 16 vCPUs (AMD EPYC).", "PBEsol bands of a film, in VASP, 2 runs (9 to 10 atoms): 392 to 588 s each on 16 vCPUs (AMD EPYC, Intel Xeon).", "PBEsol single point of a bulk crystal, in VASP (3 atoms): 129 s on 16 vCPUs (Intel Xeon).", "RPBE bands of a film, in VASP, 2 runs (9 to 10 atoms): 369 to 769 s each on 16 vCPUs (AMD EPYC, Intel Xeon).", "RPBE single point of a bulk crystal, in VASP (3 atoms): 82 s on 16 vCPUs (Intel Xeon).", "PBEsol bands with spin–orbit coupling of a film, in VASP, 2 runs (9 to 10 atoms): 1,572 to 1,602 s each on 16 vCPUs (AMD EPYC).", "PBEsol relaxation of a film, in VASP, which ended unfinished, 2 runs (10 atoms): 1,301 to 1,971 s each on 16 vCPUs (AMD EPYC, Intel Xeon).", "r²SCAN relaxation of a molecule, in VASP, 2 runs (2 atoms): 26 to 31 s each on 16 vCPUs (AMD EPYC).", "r²SCAN single point of a molecule, in VASP (2 atoms): 12 s on 16 vCPUs (AMD EPYC).", "PBEsol single point of a film, in VASP (9 atoms): 73 s on 16 vCPUs (AMD EPYC).", "PBEsol relaxation of a molecule, in VASP, 2 runs (2 atoms): 6 to 11 s each on 16 vCPUs (AMD EPYC, Intel Xeon).", "PBEsol single point of a molecule, in VASP (2 atoms): 7 s on 16 vCPUs (AMD EPYC).", "RPBE single point of a film, in VASP (9 atoms): 96 s on 16 vCPUs (AMD EPYC).", "RPBE relaxation of a molecule, in VASP, 2 runs (2 atoms): 6 to 25 s each on 16 vCPUs (AMD EPYC).", "RPBE single point of a molecule, in VASP (2 atoms): 8 s on 16 vCPUs (AMD EPYC)."]}